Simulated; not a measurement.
{"fragment": "CH3C(CH2)C(CH2)CH2", "formula": "C6H9", "face": "RuAl(100)", "about": "Part of a network of reactions for the thermal atomic layer deposition of RuAl on itself. The slab was cut from the crystal at rev-vdW-DF2's lattice (a = 2.993 Å), and is 8.8 Å thick, with its lowest 57% of atoms held and Al outermost. In rev-vdW-DF2 it had the lowest surface energy of 8 endings of 5 low-index faces that aren't polar, each in its smallest cell, at chemical potentials midway between those of the film's equilibria with its two neighbouring solids. In rev-vdW-DF2's tests of this slab with Cl, CO and an adatom, a finer k-mesh than the energies' moved an energy of adsorption by up to 0.02 eV (0.9%), a wider cell (where the site was the same) by 0.02 eV (0.9%), and more held layers by 0.02 eV (1.2%), where the percentages are of those energies' mean size.", "method": "Plane-wave PAW DFT. rev-vdW-DF2 made the structures and vibrations, from starts that learned potentials proposed, and r²SCAN+rVV10, optB88-vdW and RPBE are single points on those structures. optB88-vdW is close kin to rev-vdW-DF2, so their agreement shows little, and RPBE has no dispersion, so it binds large fragments too weakly. A star marks what is adsorbed. Each fragment is alone in its cell on a clean face, where a film that grows is crowded and rough. Energies are electronic, with no zero-point energy unless they say so. The slab is Al48Ru36, with its lowest 48 atoms held, in a cell of 1.07 nm² by 25 Å, with a dipole correction. Its k-mesh is 2×2 shifted for structures and 3×3 for energies, which are extrapolated from a Gaussian smearing of 0.2 eV. Each energy had a search for lower electronic states. rev-vdW-DF2's also tested for a magnet, and the other methods have spin only where it found one. Free molecules and solids were relaxed in rev-vdW-DF2 too, in cells and meshes of their own, and each method has one cutoff for them and the slab. Atoms count as bonded within 1.22 times the sum of their covalent radii plus 0.1 Å, and hollows of different stacking aren't told apart. Wavenumbers are with the slab held still, so by the reduced mass the stretch of a bond to one of its atoms is too low, by up to about half where that atom is much the lighter.", "search": "The learned potential PET-MAD relaxed 112 starts, which were made by docking it at random sites. It then tried 96 changes to the lowest. Another learned potential relaxed 144 more starts. DFT relaxed 3 of the proposed structures.", "known_errors": ["Against 9 binding energies of H, O and small molecules on Ru, Rh and Ir, derived from measurements, the mean absolute error was 0.33 eV (29% of the mean size) in rev-vdW-DF2, 0.49 (43%) in r²SCAN+rVV10, 0.33 (29%) in optB88-vdW and 0.29 (25%) in RPBE. In rev-vdW-DF2, all of them were too strong. RPBE's error is mostly that of NH₃ and two alkanes, which it binds too weakly or not at all. In rev-vdW-DF2, 7 differences between them of over 0.2 eV (0.61 on average) were 25% off, and 100% had the right sign. So rev-vdW-DF2 missed our pass mark (0.2 eV and 25%, with differences under 50% off and 85% right in sign). Trends between faces are barely tested. No measured case had a halogen, a precursor or a large ligand, or was on Mo or a compound.", "A random 75 early fragments were searched again, about three times as hard and from another seed. In rev-vdW-DF2 that found a state over 0.1 eV lower (3% of a mean formation energy) in 6 of them, by at most 0.8 eV. The larger ones among them had had about 50 to 65 starts on PET-MAD, where later ones have 112."], "first_starts_that_became_something_else_on_PET-MAD": {"cyclo[C(CH2)2C(CH3)CH2]*": 2, "CH3C(CH)C(CH2)CH2* + H*": 1}, "formation_energy_eV": {"reaction": "6 CH4(g) → CH3C(CH2)C(CH2)CH2* + 7.5 H2(g)", "rev-vdW-DF2": 4.3, "r²SCAN+rVV10": 5.21, "optB88-vdW": 4.13, "RPBE": 6.12, "range": "1.99 eV, 40% of their mean size (1.08 eV without RPBE)", "signs": "agree"}, "in_rev-vdW-DF2": {"bonded": "C to 1 Al (×4)", "bonds_to_the_slab_Å": {"C1–Al(s)": [2.1], "C5–Al(s)": [2.12], "C8–Al(s)": [2.26], "C9–Al(s)": [2.03]}, "own_bonds_Å": {"C1–C4": 1.46, "C4–C5": 1.44, "C4–C8": 1.46, "C8–C9": 1.53, "C8–C12": 1.54}, "bader_charge_e": -2.22, "bader_charges_e": {"C1": -0.55, "C4": -0.02, "C5": -0.51, "C8": -0.41, "C9": -0.62, "C12": 0.03}, "work_function_eV": {"clean": 3.36, "with_it": 3.83}, "largest_move_of_a_slab_atom_Å": 0.26, "poses_and_their_eV_above_it_on_the_structures_mesh": [["C to 1 Al (×4)", 0.0], ["C to 1 Al (×3)", 0.05], ["C to 1 Al (×5)", 0.06]], "structure_Å": "C1 0.00 0.00 2.24; H2 1.02 0.01 2.66; H3 -0.59 -0.84 2.65; C4 -0.71 1.27 2.33; C5 -2.15 1.20 2.28; H6 -2.70 2.11 2.55; H7 -2.60 0.29 2.70; C8 -0.01 2.54 2.23; C9 1.51 2.41 2.15; H10 1.92 1.75 2.94; H11 1.97 3.40 2.31; C12 -0.51 3.65 3.18; H13 -0.21 3.42 4.22; H14 -1.60 3.78 3.16; H15 -0.05 4.62 2.92; Al(s) 0.23 -0.53 0.22; Al(s) -2.29 1.06 0.17; Al(s) -0.53 3.38 0.20; Al(s) 1.93 1.91 0.23"}, "run_times": ["a search for a fragment's poses with the learned potential PET-MAD (99 atoms): 795 s on 16 vCPUs (AMD EPYC).", "relaxations with a learned potential, and not DFT (99 atoms): 12 s on one shared H100.", "rev-vdW-DF2 relaxation of a slab, 4 runs (84 to 99 atoms): 28 to 110 s each on 16 vCPUs (AMD EPYC).", "rev-vdW-DF2 single point on a slab, with a search for lower electronic states, 4 runs (84 to 99 atoms): 19 to 397 s each on 16 vCPUs (AMD EPYC).", "r²SCAN+rVV10 single point on a slab, with a search for lower electronic states, 2 runs (84 to 99 atoms): 89 to 176 s each on 16 vCPUs (AMD EPYC).", "optB88-vdW single point on a slab, with a search for lower electronic states, 2 runs (84 to 99 atoms): 42 to 63 s each on 16 vCPUs (AMD EPYC).", "RPBE single point on a slab, with a search for lower electronic states, 2 runs (84 to 99 atoms): 21 to 43 s each on 16 vCPUs (AMD EPYC).", "rev-vdW-DF2 force constants of an adsorbate by finite differences in the DFT code, 3 runs (99 atoms): 490 to 603 s each on 16 vCPUs (AMD EPYC)."]}